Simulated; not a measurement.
{"formula": "BaAg4Te3", "space_group": "P4/mmm", "property": "band gap under pressure", "method": {"name": "r²SCAN+rVV10, from cells of slightly less and more volume with the shape and atoms relaxed, at 0 K", "program": "dft", "known_error": "In our tests of r²SCAN on nine mostly stiff crystals without moments, the gap's dE/d ln V was on average 1.0 eV from the measured one and its dE/dP 7 meV per GPa, though a soft crystal's error per GPa can be many times that."}, "notes": ["The slopes leave out spin–orbit coupling, which can change them.", "The remaining notes are on the crystal's structure and ground state.", "r²SCAN+rVV10 puts Cu's and Ag's filled d levels too high, so such a compound's gap is typically 0.6 to 1.1 eV too narrow, and can close.", "With spin–orbit coupling a gap in r²SCAN+rVV10 is usually too narrow, so it needn't be nearer the real one than the gap without."], "structure": {"cell": {"a": 4.399, "c": 11.216}, "sites": [["Ag", "4i", 0, 0.5, 0.3331], ["Ba", "1a", 0, 0, 0], ["Te", "1b", 0, 0, 0.5], ["Te", "2h", 0.5, 0.5, 0.1671]], "relaxed_in": "r²SCAN+rVV10", "starting_structure": "a calculated one from the Alexandria database"}, "values": {"gap_slope_with_pressure_meV_per_GPa": -49.2, "gap_slope_with_log_volume_eV": 2.41, "least_direct_gap_slope_with_log_volume_eV": 2.74, "hydrostatic_bulk_modulus_GPa": 49.0}, "ground_state": {"method": "r²SCAN+rVV10", "program": "dft", "energy_above_hull_meV_per_atom": 47, "band_gap_eV": 0.47, "band_gap_with_spin_orbit_eV": 0.3, "magnetic_order": "none"}, "notes_on_the_results": {"notes": ["With 2% less and more volume (steps of 0.02 in ln V), and the shape and atoms relaxed, the pressure changes by +1.03 and −0.93 GPa, which is a bulk modulus of 49.0 GPa. Each 1% of volume changes a by 0.40% and c by 0.19%.", "The r²SCAN+rVV10 gap changes by −50 meV when squeezed and by +47 meV when stretched, so dE/d ln V is 2.41 eV and dE/dP is −49.2 meV per GPa.", "The least direct gap changes by −56 meV when squeezed and by +53 meV when stretched, so its dE/d ln V is 2.74 eV and its dE/dP is −56.0 meV per GPa."]}, "run_times": {"this_property": ["r²SCAN+rVV10 relaxation in a fixed cell, 5 runs (8 atoms, 196 k-points): from 9 s (2 steps) to 13 s (3 steps) on 16 vCPUs (Intel Xeon), summing to 52 s.", "r²SCAN+rVV10 single point with band energies, 3 runs (8 atoms, 100 k-points, bands at 33 k-points): 17 s each on 4 vCPUs (Intel Xeon), summing to 51 s.", "Together these used 17 vCPU-minutes."]}}